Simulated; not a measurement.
{"formula": "Eu3Sc2Sb3O14", "space_group": "Cm", "property": "relaxed structure and formation energy", "method": {"name": "r²SCAN", "program": "dft", "known_error": "On oxides and halides in our tests, it missed measured formation enthalpies by 0.07 eV per atom and volumes by 1% on average. Its competing phases and elements may have used any of our builds. Put on one zero, their energies agreed within 0.13 meV per atom in nine of ten, but about one magnetic run in fifty ended in another state."}, "notes": ["A learned potential took the relaxation's first steps, and DFT finished it. No distortion of lower symmetry was looked for, except any that an order of spins or orbitals brings, so the crystal may be unstable against one.", "The values with spin–orbit coupling rest on a further run, with no atom moved and the spins started along c. All the others leave it out.", "The hull is built from a list of measured and predicted phases of these elements, in the same method. Most of those were relaxed by a learned potential and then loosely by DFT, which in a few left the potential's cell as it was.", "In our tests the cohesive energies of 22 transition metals missed by 0.4 eV per atom on average, and a compound carries its elements' errors in proportion.", "The states at the Fermi level are averaged over about 0.1 eV.", "A label such as Eu1 counts that element's sites, in the structure's order.", "Our list of phases has no other structure of this formula, so none was compared.", "r²SCAN puts Eu's filled 4f levels too high, which narrows the gap of a compound of divalent Eu or closes it, and its volume can be 5% too small.", "Without a U, r²SCAN can turn an insulating oxide or halide with moments into a metal.", "r²SCAN can choose the wrong magnetic order in a metal."], "caution": "Some of these results are doubtful; see the notes after them.", "structure": {"cell": {"a": 12.74, "b": 7.419, "c": 7.38, "beta": 124.59}, "sites": [["Eu", "2a", 0, 0, 0], ["Eu", "4b", 0.244, 0.2492, 0.5082], ["Sc", "2a", 0.4971, 0, 0.0068], ["Sc", "2a", 0.9687, 0, 0.4514], ["Sb", "2a", 0.4977, 0, 0.5097], ["Sb", "4b", 0.2473, 0.2488, 0.0064], ["O", "2a", 0.1023, 0, 0.3912], ["O", "2a", 0.1818, 0, 0.9455], ["O", "2a", 0.4141, 0, 0.6624], ["O", "2a", 0.5746, 0, 0.3455], ["O", "2a", 0.8213, 0, 0.0976], ["O", "2a", 0.8848, 0, 0.6112], ["O", "4b", 0.1195, 0.3015, 0.6891], ["O", "4b", 0.1286, 0.2919, 0.088], ["O", "4b", 0.3672, 0.2114, 0.9268], ["O", "4b", 0.3817, 0.2104, 0.332]], "relaxed_in": "r²SCAN", "before_relaxation": {"source": "a guess, made by putting other elements into another crystal's structure, and relaxing or resizing it with learned potentials", "space_group": "Cm", "cell": {"a": 12.721, "b": 7.429, "c": 7.373, "beta": 124.5}, "sites": [["Eu", "2a", 0, 0, 0], ["Eu", "4b", 0.2432, 0.249, 0.5089], ["Sc", "2a", 0.4969, 0, 0.0066], ["Sc", "2a", 0.9676, 0, 0.4506], ["Sb", "2a", 0.4969, 0, 0.5092], ["Sb", "4b", 0.2471, 0.249, 0.0066], ["O", "2a", 0.1022, 0, 0.3906], ["O", "2a", 0.1821, 0, 0.9453], ["O", "2a", 0.4123, 0, 0.6615], ["O", "2a", 0.5752, 0, 0.3459], ["O", "2a", 0.8207, 0, 0.096], ["O", "2a", 0.8835, 0, 0.612], ["O", "4b", 0.1185, 0.3013, 0.6892], ["O", "4b", 0.1283, 0.2912, 0.0894], ["O", "4b", 0.3673, 0.2118, 0.926], ["O", "4b", 0.3819, 0.211, 0.3315]]}}, "values": {"formation_energy_eV_per_atom": -2.728, "energy_above_hull_meV_per_atom": 0, "cohesive_energy_eV_per_atom": 5.55, "band_gap_eV": 0.0, "states_at_fermi_level_per_eV_per_atom": 0.7, "unenhanced_sommerfeld_coefficient_mJ_per_K2_per_mol_of_atoms": 1.65, "density_g_per_cm3": 6.57, "volume_Å3_per_atom": 13.05, "magnetic_order": "ferromagnetic", "kind_of_order_is_decided_in_this_method": false, "net_moment_μB_per_formula_unit": 19.95, "formation_energy_with_spin_orbit_eV_per_atom": -2.727, "band_gap_with_spin_orbit_eV": 0.0, "states_at_fermi_level_with_spin_orbit_per_eV_per_atom": 0.66, "dimensions_of_bonding": 3, "is_polar": true, "nearest_neighbours_Å": {"Sb–O": 1.94, "Sc–O": 1.99, "Eu–O": 2.37}, "neighbours": {"Eu1 and Eu2": "8 O at 2.37 to 2.75 Å", "Sc1": "6 O (3 at 2.10, 2 at 2.11 and 1 at 2.13 Å) [ScO₆ octahedron, angles 83 to 97°]", "Sc2": "7 O (5 at 1.99 to 2.35 and 2 at 2.82 Å) [1 more O at 3.07 Å]", "Sb1 and Sb2": "6 O at 1.94 to 2.03 Å [SbO₆ octahedron, angles 79 to 100°]", "O1 and O6": "1 Sc at 1.99 Å and 3 Eu at 2.37 to 2.40 Å", "O2": "2 Sb at 1.97 Å (139° apart) and 1 Eu at 2.57 Å", "O3, O4, O8 and O9": "1 Sb at 1.94 Å, 1 Sc at 2.10 to 2.13 Å (Sb–O–Sc 129 to 133°) and 2 Eu at 2.57 to 2.59 Å", "O5 and O10": "2 Sb at 2.02 to 2.03 Å, 1 Sc at 2.19 to 2.35 Å and 1 Eu at 2.73 to 2.75 Å", "O7": "2 Sb at 1.99 and 2.00 Å (137° apart), 1 Eu at 2.62 Å and 1 Sc at 2.82 Å"}, "shortest_distances_of_other_pairs_Å": {"Sc–Sb": 3.42, "Eu–Sc": 3.57, "Eu–Sb": 3.63, "Sb–Sb": 3.69, "Eu–Eu": 3.7}, "lowest_mixture_of_other_formulas": [{"formula": "Eu5Sb3O14", "space_group": "R-3m", "share_of_atoms": 0.6, "formation_energy_eV_per_atom": -2.626, "structure_is_by_analogy": true}, {"formula": "Sc11Sb3O24", "space_group": "P1", "share_of_atoms": 0.259, "formation_energy_eV_per_atom": -3.249, "structure_is_by_analogy": true}, {"formula": "ScSbO4", "space_group": "P2_1/c", "share_of_atoms": 0.096, "formation_energy_eV_per_atom": -2.556, "structure_is_from": "OQMD"}, {"formula": "Sb2O3", "space_group": "Fd-3m", "share_of_atoms": 0.045, "formation_energy_eV_per_atom": -1.406, "structure_is_from": "the Materials Project"}], "energy_above_that_mixture_meV_per_atom": -3}, "notes_on_the_results": {"notes": ["Through its 8 O, Eu1 shares edges with 4 Eu, 3 Sc and 4 Sb, and a corner with 1 Sc. Through its 8 O, Eu2 shares edges with 4 Eu, 4 Sc and 4 Sb. Through its 6 O, Sc1 shares edges with 6 Eu, and corners with 6 Sb. Through its 7 O, Sc2 shares edges with 5 Eu and 4 Sb, and corners with 1 Eu and 2 Sb. Through its 6 O, Sb1 shares edges with 4 Eu and 2 Sc, and corners with 2 Sc and 4 Sb (Sb–O–Sb 133 to 137°). Through its 6 O, Sb2 shares edges with 4 Eu and 1 Sc, and corners with 3 Sc and 4 Sb (Sb–O–Sb 133 to 139°).", "The formation energy is relative to distorted bcc Eu (antiferromagnetic in r²SCAN), hcp Sc (ferromagnetic in r²SCAN, unlike the real metal; the moments lower that metal by about 40 meV per Sc atom), rhombohedral Sb and O₂ molecules.", "The relaxed crystal is itself among the listed phases, one built by analogy with a form of Pr₃Mn₂Sb₃O₁₄.", "The magnetic order is undecided, since the lowest states are too close to rank with confidence."]}, "run_times": {"relaxation_and_ground_state": ["The learned potential PET-OMat, first guess at the structure, which DFT may not use (22 atoms): 16 s on 4 vCPUs (AMD EPYC).", "r²SCAN single point (22 atoms, 3×3×3 k-mesh, spin-polarised): 60 s on 4 vCPUs (Intel Xeon).", "r²SCAN single point, 19 runs (spin-polarised): from 13 s (22 atoms, 105 k-points, light settings) to 2.5 min (22 atoms, 384 k-points) on 16 vCPUs, summing to 22 min.", "r²SCAN relaxation (22 atoms, 5×5×5 k-mesh, spin-polarised, 7 steps): 94 s on 16 vCPUs (Intel Xeon).", "r²SCAN single point with band energies, 2 runs (22 atoms, 384 k-points, spin-polarised): 88 s (bands at 5 k-points) and 4.0 min (bands at 239 k-points) on 16 vCPUs (Intel Xeon).", "r²SCAN single point with density of states (22 atoms, 4×4×4 k-mesh, 8×8×8 k-mesh for the density of states, spin-polarised): 58 s on 16 vCPUs (Intel Xeon).", "r²SCAN+SOC single point with density of states (22 atoms, 4×4×4 k-mesh, 8×8×8 k-mesh for the density of states): 4.1 min on 16 vCPUs (Intel Xeon).", "Together these used 9.2 vCPU-hours."]}}